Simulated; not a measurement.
{"formula": "NbV2Se2S4", "space_group": "P3m1", "property": "relaxed structure and formation energy", "method": {"name": "r²SCAN+rVV10", "program": "dft", "known_error": "On layered crystals in our tests, it missed measured formation enthalpies by 0.08 eV per atom and volumes by 1.9% on average. Its competing phases and elements may have used any of our builds. Put on one zero, their energies agreed within 0.13 meV per atom in nine of ten, but about one magnetic run in fifty ended in another state."}, "notes": ["A learned potential took the relaxation's first steps, and DFT finished it. No distortion of lower symmetry was looked for, except any that an order of spins or orbitals brings, so the crystal may be unstable against one.", "The hull is built from a list of measured and predicted phases of these elements, in the same method. Most of those were relaxed by a learned potential and then loosely by DFT, which in a few left the potential's cell as it was.", "In our tests the cohesive energies of 22 transition metals missed by 0.4 eV per atom on average, and a compound carries its elements' errors in proportion.", "The states at the Fermi level are averaged over about 0.1 eV.", "A label such as V1 counts that element's sites, in the structure's order.", "The formation energy is relative to bcc Nb, bcc V, trigonal Se and orthorhombic S₈.", "Our list of phases has no other structure of this formula, so none was compared.", "Without a U, r²SCAN+rVV10 can turn an insulating sulfide or selenide with moments into a metal, as r²SCAN did GaV₄S₈ in our tests, though most such metals had no gap in HSE06 either.", "r²SCAN+rVV10 can give a metal moments that are too large, or that the real one lacks, and can choose the wrong order."], "caution": "Some of these results are doubtful; see the notes after them.", "values": {"formation_energy_eV_per_atom": -0.979, "energy_above_hull_meV_per_atom": 115, "cohesive_energy_eV_per_atom": 4.8, "band_gap_eV": 0.0, "states_at_fermi_level_per_eV_per_atom": 0.18, "unenhanced_sommerfeld_coefficient_mJ_per_K2_per_mol_of_atoms": 0.41, "density_g_per_cm3": 4.47, "volume_Å3_per_atom": 19.86, "magnetic_order": "ferrimagnetic", "kind_of_order_is_decided_in_this_method": false, "net_moment_μB_per_formula_unit": 0.91, "dimensions_of_bonding": 2, "is_polar": true, "nearest_neighbours_Å": {"V–S": 2.39, "Nb–Se": 2.57}, "neighbours": {"Nb": "6 Se at 2.57 Å and 6 Nb at 3.29 Å [NbSe₆ trigonal prism]", "V1 and V2": "6 S at 2.39 Å and 6 V at 3.29 Å [VS₆ trigonal prism]", "Se1 and Se2": "3 Nb at 2.57 Å", "S1, S2, S3 and S4": "3 V at 2.39 Å"}, "lowest_mixture_of_other_formulas": [{"formula": "V3S4", "space_group": "C2/m", "share_of_atoms": 0.444, "formation_energy_eV_per_atom": -1.323, "structure_is_from": "the Materials Project"}, {"formula": "Nb3VS6", "space_group": "P6_322", "share_of_atoms": 0.318, "formation_energy_eV_per_atom": -1.431, "structure_is_from": "the Materials Project"}, {"formula": "Se", "share_of_atoms": 0.151}, {"formula": "Nb2Se9", "space_group": "P-1", "share_of_atoms": 0.087, "formation_energy_eV_per_atom": -0.589, "structure_is_from": "the Materials Project"}], "energy_above_that_mixture_meV_per_atom": 115}, "structure": {"cell": {"a": 3.285, "c": 19.127}, "sites": [["Nb", "1a", 0, 0, 0], ["V", "1a", 0, 0, 0.3572], ["V", "1b", "1/3", "2/3", 0.6706], ["Se", "1b", "1/3", "2/3", 0.0907], ["Se", "1b", "1/3", "2/3", 0.9094], ["S", "1a", 0, 0, 0.5946], ["S", "1a", 0, 0, 0.7466], ["S", "1b", "1/3", "2/3", 0.2812], ["S", "1b", "1/3", "2/3", 0.4334]], "relaxed_in": "r²SCAN+rVV10", "before_relaxation": {"source": "a calculated one from the Alexandria database", "space_group": "P3m1", "cell": {"a": 3.285, "c": 20.461}, "sites": [["Nb", "1a", 0, 0, 0], ["V", "1a", 0, 0, 0.3546], ["V", "1b", "1/3", "2/3", 0.6712], ["Se", "1b", "1/3", "2/3", 0.0862], ["Se", "1b", "1/3", "2/3", 0.914], ["S", "1a", 0, 0, 0.5998], ["S", "1a", 0, 0, 0.7428], ["S", "1b", "1/3", "2/3", 0.283], ["S", "1b", "1/3", "2/3", 0.4261]]}}, "notes_on_the_results": {"notes": ["Through its 6 Se, Nb shares edges with 6 Nb. Through its 6 S, each V shares edges with 6 V.", "The strongest bonds, judged by their lengths, form layers, and the shortest contact between those is S–S at 3.62 Å.", "The magnetic order is undecided, since the lowest states are too close to rank with confidence.", "It has no gap, as the valence and conduction bands overlap, by at least 0.29 eV."]}, "run_times": {"relaxation_and_ground_state": ["The learned potential PET-OMat, first guess at the structure, which DFT may not use (9 atoms): 12 s on 4 vCPUs (AMD EPYC).", "r²SCAN+rVV10 single point, 2 runs (9 atoms): 12 s (288 k-points, light settings) and 20 s (98 k-points, spin-polarised) on 4 vCPUs.", "r²SCAN+rVV10 single point, 17 runs (spin-polarised, light settings): from 8 s (9 atoms, 288 k-points) to 52 s (36 atoms, 72 k-points) on 16 vCPUs, summing to 4.9 min.", "r²SCAN+rVV10 relaxation, 6 runs (spin-polarised): from 18 s (9 atoms, 576 k-points, 4 steps) to 61 s (18 atoms, 450 k-points, 4 steps) on 16 vCPUs (AMD EPYC), summing to 3.2 min.", "r²SCAN+rVV10 single point with band energies, 3 runs (9 atoms, 900 k-points, spin-polarised): from 29 s (bands at 15 k-points) to 71 s (bands at 502 k-points) on 16 vCPUs (AMD EPYC), summing to 2.3 min.", "Together these used 2.9 vCPU-hours."]}}